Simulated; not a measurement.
{"formula": "HgCd2O3", "space_group": "R-3m", "property": "effective masses", "method": {"name": "r²SCAN without spin–orbit coupling or phonons, as the bare bands' conductivity masses, averaged over each edge's carriers at 300 K", "program": "The DFT code and BoltzTraP2 26.3.1"}, "notes": ["A carrier's mass is the harmonic mean over directions.", "The distance to the next band is the least at one k-point, among the states within 0.1 eV of the edge.", "Spin–orbit coupling on its heavy atoms can change the masses markedly.", "Coordinates of k are in the reciprocal axes of the conventional cell.", "The remaining notes are on the crystal's structure and ground state.", "The gap of an oxide of Zn, Cd, In or tetravalent Sn in r²SCAN is often half the real one."], "caution": "Some of these results are doubtful; see the notes after them.", "values": {"electron_mass_mₑ": 0.2, "electron_masses_by_direction_mₑ": {"in the ab plane": 0.22, "along c": 0.18}, "electron_density_of_states_mass_mₑ": 0.2, "effective_density_of_conduction_states_at_300_K_per_cm3": 2.2e+18, "conduction_bottom_at": "Γ", "distance_to_the_next_conduction_band_eV": 3.34, "hole_mass_mₑ": 1.1, "hole_masses_by_direction_mₑ": {"in the ab plane": 1.1, "along c": 1.2}, "hole_density_of_states_mass_mₑ": 5.7, "effective_density_of_valence_states_at_300_K_per_cm3": 3.4e+20, "valence_top_at": "zone-boundary point k = (0, 0, 1.5)", "distance_to_the_next_valence_band_eV": 0.0}, "structure": {"cell": {"a": 3.42, "c": 26.828}, "sites": [["Hg", "3a", 0, 0, 0], ["Cd", "6c", 0, 0, 0.216], ["O", "3b", 0, 0, 0.5], ["O", "6c", 0, 0, 0.0736]], "relaxed_in": "r²SCAN", "starting_structure": "a calculated one from the Alexandria database"}, "ground_state": {"method": "r²SCAN", "program": "dft", "energy_above_hull_meV_per_atom": 7, "magnetic_order": "none"}, "notes_on_the_results": {"notes": ["Two bands meet at the valence top.", "The gap of these bands, 0.43 eV, is well under HSE06's with spin–orbit coupling, 1.34, so a light band's mass is probably too light."], "on_the_method": {"known_error": "These bands' gap is far from HSE06's, which our tests don't cover, and a light band's mass can then be off by a factor of two or more."}}, "run_times": {"this_property": ["r²SCAN single point with band energies, 6 runs (6 atoms, 338 k-points): from 5 s (bands at 1 k-point) to 12 s (bands at 320 k-points) on 4 vCPUs (AMD EPYC), summing to 58 s.", "BoltzTraP2, band interpolation and Boltzmann transport (6 atoms, 3 bands, 583 irreducible k-points): 13 s on 4 vCPUs (AMD EPYC).", "Together these used 4.7 vCPU-minutes."]}}